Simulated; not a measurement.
{"formula": "SiN2", "space_group": "Pa-3", "property": "elastic stiffness", "method": {"name": "r²SCAN, from the stresses under strains of about 1% with the atoms relaxed, at 0 K", "program": "dft", "known_error": "In our tests of r²SCAN on semiconductors and insulators without moments, the bulk modulus was typically 6% from the measured one (167 crystals), and the shear modulus 4%, mostly too high (57)."}, "notes": ["The constants are the independent ones, in Voigt's notation.", "The first three moduli are a polycrystal's, as Hill's means of Reuss's and Voigt's bounds, and they give the sound speeds and the Debye temperature. The hydrostatic bulk modulus is a single crystal's, in the limit of zero pressure. The minimum conductivity is Cahill's estimate of what vibrations alone would carry in the same solid fully disordered, at high temperature, and isn't the crystal's.", "An elastically stable crystal can still have unstable vibrations.", "The remaining notes are on the crystal's structure and ground state.", "The gap in r²SCAN is typically 20 to 30% too narrow, by our tests."], "structure": {"cell": {"a": 4.44}, "sites": [["Si", "4a", 0, 0, 0], ["N", "8c", 0.4043, 0.4043, 0.4043]], "relaxed_in": "r²SCAN", "starting_structure": "a calculated one from the Open Quantum Materials Database"}, "values": {"bulk_modulus_GPa": 352, "shear_modulus_GPa": 369, "young_modulus_GPa": 820, "poisson_ratio": 0.11, "elastically_stable": true, "elastic_constants_GPa": {"C11": 774, "C12": 140, "C44": 408}, "density_g_per_cm3": 4.26, "hydrostatic_bulk_modulus_GPa": 352, "bulk_modulus_bounds_GPa": [352, 352], "shear_modulus_bounds_GPa": [366, 372], "universal_anisotropy_index": 0.08, "bulk_over_shear_modulus": 0.95, "young_moduli_along_x_y_z_GPa": [731, 731, 731], "linear_compressibilities_along_x_y_z_per_TPa": [0.95, 0.95, 0.95], "longitudinal_sound_speed_km_per_s": 14.1, "transverse_sound_speed_km_per_s": 9.31, "mean_sound_speed_km_per_s": 10.2, "debye_temperature_K": 1564, "minimum_lattice_thermal_conductivity_W_per_m_K": 4.8}, "measured": ["Measured: bulk modulus 354 GPa."], "ground_state": {"method": "r²SCAN", "program": "dft", "energy_above_hull_meV_per_atom": 375, "magnetic_order": "none"}, "run_times": {"this_property": ["r²SCAN relaxation in a fixed cell for the elastic constants, 2 runs (12 atoms, 250 k-points, 3 steps): 5 s each on 16 vCPUs (AMD EPYC)."]}}